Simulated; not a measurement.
{"formula": "Na2Si2Se5", "space_group": "Cmcm", "property": "electric field gradients and quadrupole couplings", "method": {"name": "r²SCAN+rVV10", "program": "dft", "known_error": "In our tests on 74 crystals, 83 quadrupole couplings of various elements lay typically 10% from the measured ones, and within 25% four times in five, though small ones can be far off."}, "notes": ["The gradients are for atoms at rest. Vzz is the tensor's principal value of largest size. A coupling is the size of eQVzz/h, for the isotope's tabulated quadrupole moment Q (Stone, IAEA, INDC(NDS)-0833, 2021). A site's number counts its element's sites in the structure's order.", "The remaining notes are on the crystal's structure and ground state.", "The gap in r²SCAN+rVV10 is typically 20 to 30% too narrow, by our tests."], "structure": {"cell": {"a": 13.348, "b": 13.064, "c": 10.853}, "sites": [["Na", "8e", 0.1506, 0, 0], ["Na", "8g", 0.1705, 0.2453, 0.25], ["Si", "8f", 0, 0.2529, 0.5816], ["Si", "8g", 0.1352, 0.5478, 0.25], ["Se", "4c", 0, 0.4422, 0.25], ["Se", "4c", 0, 0.8511, 0.25], ["Se", "8f", 0, 0.1548, 0.0842], ["Se", "8g", 0.2282, 0.9535, 0.25], ["Se", "16h", 0.1426, 0.3516, 0.5762]], "relaxed_in": "r²SCAN+rVV10", "starting_structure": "a calculated one from the Materials Project"}, "values": {"sites": {"Na1": {"Vzz_1e21_V_per_m2": -0.61, "asymmetry": 0.34, "Vzz_axis": "along c", "isotope": "23Na", "quadrupole_coupling_size_MHz": 1.55, "highest_NQR_line_MHz": 0.787}, "Na2": {"Vzz_1e21_V_per_m2": -0.79, "asymmetry": 0.24, "Vzz_axis": "at 23° to its shortest bond (to Se)", "isotope": "23Na", "quadrupole_coupling_size_MHz": 1.99, "highest_NQR_line_MHz": 1.0}, "Si1": {"Vzz_1e21_V_per_m2": -2.14, "asymmetry": 0.1}, "Si2": {"Vzz_1e21_V_per_m2": -2.73, "asymmetry": 0.25}, "Se1": {"Vzz_1e21_V_per_m2": -34.4, "asymmetry": 0.33}, "Se2": {"Vzz_1e21_V_per_m2": -33.1, "asymmetry": 0.42}, "Se3": {"Vzz_1e21_V_per_m2": 28.7, "asymmetry": 0.13}, "Se4": {"Vzz_1e21_V_per_m2": 29.0, "asymmetry": 0.05}, "Se5": {"Vzz_1e21_V_per_m2": -32.0, "asymmetry": 0.37}}}, "ground_state": {"method": "r²SCAN+rVV10", "program": "dft", "energy_above_hull_meV_per_atom": 0, "magnetic_order": "none"}, "run_times": {"this_property": ["r²SCAN+rVV10 single point with electric field gradients (36 atoms, 48 k-points): 27 s on 16 vCPUs (AMD EPYC)."]}}